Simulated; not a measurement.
{"title": "B(C₂H₅)₂* → BC₂H₅* + H* + C₂H₄(g), at the two atoms of one dimer (Si–B(C₂H₅)₂ and Si–H) on Si(001)-2×1", "sort": "β-hydride elimination", "process": "epitaxy on Si from the vapour, or its doping, pretreatment or contamination", "equation": "B(C₂H₅)₂* → BC₂H₅* + H* + C₂H₄(g)", "surface": "Si(001)-2×1: rows of dimers, eight to a cell. It is clean but for the reacting site. The site is the two atoms of one dimer (Si and Si), of which the first bears B(C₂H₅)₂ and the second H. In the equation, * marks a group on the surface.", "series": [{"series": "β-hydride elimination, as the reaction changes (crystal: Si; face: (001)-2×1; cover of the other sites: none; site: the two atoms of one dimer; other atom's group: H)", "what_changes": "the reaction", "here": "B(C₂H₅)₂* → BC₂H₅* + H* + C₂H₄(g), at the two atoms of one dimer (Si–B(C₂H₅)₂ and Si–H)"}, {"series": "β-hydride elimination, as the crystal changes (reaction: B(C₂H₅)₂* → BC₂H₅* + H* + C₂H₄(g); face: (001)-2×1; cover of the other sites: none; site: the two atoms of one dimer; other atom's group: H)", "what_changes": "the crystal", "here": "Si, at the two atoms of one dimer (Si–B(C₂H₅)₂ and Si–H)"}, {"series": "β-hydride elimination, as the top layers change (reaction: B(C₂H₅)₂* → BC₂H₅* + H* + C₂H₄(g); crystal: Si; face: (001)-2×1; cover of the other sites: none; site: the two atoms of one dimer; other atom's group: H)", "what_changes": "the top layers", "here": "the crystal's own, at the two atoms of one dimer (Si–B(C₂H₅)₂ and Si–H)"}], "method": {"slab": "The slab has 7 atomic layers, and was built at the bulk's r²SCAN+rVV10 lattice constants. Its lowest two layers are held, as is the underside's ending of H. The top's reconstruction and cover were chosen, and weren't tested against others. For this record DFT relaxed all but the 64 held atoms of the slab's 160 (BSi₁₁₂C₄H₄₃), in a periodic cell of 15.37 by 15.37 Å at 90° (2.36 nm²) that is 27.5 Å high.", "dft": "Plane-wave PAW DFT in our DFT code, with a cutoff of 510 eV (around which the plane waves fade out), the single k-point (0.25, 0.25), Gaussian smearing of 0.02 eV and a dipole correction. Each gas is one molecule in a box, at the same cutoff. Structures were converged on r²SCAN+rVV10's own forces, to 0.03 eV/Å unless a doubt says otherwise, by our optimiser, in which a learned potential only chooses the next point. Each energy is then a single point with a search for lower electronic states, magnetic ones included. The values in HSE06-D3(BJ), rev-vdW-DF2 and RPBE are such single points on r²SCAN+rVV10's structures, and not those methods' own minima or saddles. RPBE has no dispersion term, so can put a state that dispersion binds, as it does a large adsorbed molecule, far too high. The values on a finer k-mesh are single points on the same structures. VASP 6.6.1 repeated r²SCAN+rVV10's single points, with its own PAW datasets and a cutoff of 600 eV.", "search": "Paths were searched with the potential PET-MAD (PET-MAD-S 1.6, learned from r²SCAN without spin), with D3(BJ) added. From 6 choices of reacting atoms it relaxed 112 poses with the bonds half made, tried to climb from 16 of them to saddles, and drove the bonds from 10 other starts, and found 10 paths, repeats included. The choices were of these sorts: the group's β H atom goes to a surface Si atom that is two bonds from its site; the group's β H atom goes to a surface Si atom that is three or more bonds from its site. 3 of the lowest paths were then tried in DFT. The record gives one that runs downhill from the gas if there is one, and otherwise the lowest, preferring those without side reactions. Each saddle has a negative curvature in DFT, and was followed down on both sides. A lower path, or another reaction altogether, may exist.", "zero_point_terms": "They are harmonic, from the vibrations of 16 atoms at and around the reacting bonds, with all the others held. Each is for r²SCAN+rVV10's own states, and needn't suit a method whose value is between others.", "warnings": "The optimiser's points go through the program's interface for dynamics, which can warn of a trajectory's energy whenever the search jumps to an unrelated structure. A real change of electronic state at a given structure shows against its single point, and is then listed as a doubt."}, "known_errors": ["Too few measurements were found to check this sort of step. Against 2 barriers to ethylene's leaving from ethyl groups on Si(001), with and without Ge, with zero-point terms added and the lowest of our mechanisms for each, r²SCAN+rVV10 was off by 0.06 eV on average (3% of their mean size), and too high in 1. On the same structures the error was 0.17 eV (9%) in HSE06-D3(BJ), 0.16 eV (8%) in rev-vdW-DF2, 0.59 eV (31%) in RPBE. Both references rest on desorption peaks with an assumed prefactor, and are uncertain by about 15%.", "In 94 random steps of this kind, a second search with two to four times the tries found a path more than 0.1 eV lower, or one with no barrier, in 6, where barriers averaged 1.0 eV. Six slower ones hadn't ended, and neither search can find a mechanism that wasn't among its routes.", "On our structures, mostly of non-metals, VASP's single points repeated 133 of r²SCAN+rVV10's barriers to 0.008 eV on average (1% of their mean size), and 159 reaction energies to 0.012 eV (1%). A finer k-mesh moved such values by under 0.01 eV on average (under 1%), and by 0.17 eV at most.", "Energies are electronic ones, extrapolated to no smearing, with no zero-point, thermal or entropy terms and no spin–orbit coupling. They hold for this slab and coverage, and the slab's size wasn't varied for this case."], "doubts": ["Some of these results are doubtful; see the notes after them."], "reacting_bonds": {"site_and_mechanism": "the group's β H atom goes to a surface Si atom that is two bonds from its site", "bonds_to_form": ["H157–Si15"], "bonds_to_break": ["C155–H157"], "bonds_free_to_break_or_stay": ["B146–C155", "B146–C154"]}, "outcome": "One saddle was found on the path. The path's largest rise is from the surface before the step to the products apart.", "values": [{"quantity": "barrier, for a part of the step", "definition": "The energy of the saddle less that of the surface before the step. The path itself starts 0.06 eV above the latter, and no barrier between those two was calculated.", "eV": {"r²SCAN+rVV10": 1.59, "HSE06-D3(BJ)": 1.76, "rev-vdW-DF2": 1.5, "RPBE": 1.7, "r²SCAN+rVV10 on a finer k-mesh": 1.59, "r²SCAN+rVV10 in VASP": 1.62}, "agreement": "The slab's 3 methods with dispersion span 0.26 eV, or 16% of r²SCAN+rVV10's value.", "zero_point_term_to_add_eV": {"r²SCAN+rVV10": -0.2}}, {"quantity": "reverse barrier, for a part of the step", "definition": "The energy of the saddle less that of the path's end.", "eV": {"r²SCAN+rVV10": 0.92, "HSE06-D3(BJ)": 0.9, "rev-vdW-DF2": 0.59, "RPBE": 0.78, "r²SCAN+rVV10 on a finer k-mesh": 0.92}, "agreement": "The slab's 3 methods with dispersion span 0.33 eV, or 36% of r²SCAN+rVV10's value.", "zero_point_term_to_add_eV": {"r²SCAN+rVV10": -0.04}}, {"quantity": "largest rise", "definition": "Each method's own largest rise from one state to a later one, between the reactants and the products, among the states that it calculated. In r²SCAN+rVV10 it's from the surface before the step to the products apart.", "eV": {"r²SCAN+rVV10": 2.27, "HSE06-D3(BJ)": 2.58, "rev-vdW-DF2": 2.25, "RPBE": 1.99, "r²SCAN+rVV10 on a finer k-mesh": 2.19, "r²SCAN+rVV10 in VASP": 2.28}, "agreement": "The slab's 3 methods with dispersion span 0.33 eV, or 15% of r²SCAN+rVV10's value.", "zero_point_term_to_add_eV": {"r²SCAN+rVV10": -0.23}}, {"quantity": "reaction energy", "definition": "The energy of the products apart less that of the surface before the step. It's negative where the step releases energy. The surface after was relaxed from this path's end, and may not be in its lowest form.", "eV": {"r²SCAN+rVV10": 2.27, "HSE06-D3(BJ)": 2.58, "rev-vdW-DF2": 2.25, "RPBE": 1.99, "r²SCAN+rVV10 on a finer k-mesh": 2.19, "r²SCAN+rVV10 in VASP": 2.28}, "agreement": "The slab's 3 methods with dispersion agree on the sign, and span 0.33 eV, or 15% of r²SCAN+rVV10's value. RPBE, without dispersion, has the same sign as r²SCAN+rVV10.", "zero_point_term_to_add_eV": {"r²SCAN+rVV10": -0.23}}, {"quantity": "reaction energy to the lowest product found", "definition": "The same equation's energy, to the lowest product of a separate search over sites and conformers, which was built by rule and relaxed by DFT. No path to that product was calculated. This case's series take this value. Its route or site, before it relaxed: the group's B atom bridges to a Si atom of the next dimer along the row, and the β H atom takes that dimer's other atom. In it Si15 is bonded to B146, Si16, Si27 and Si31; Si16 is bonded to H150, Si28, Si32 and Si15; B146 is bonded to C154, Si11, Si15 and Si27; H150 is bonded to Si16.", "eV": {"r²SCAN+rVV10": 0.97, "HSE06-D3(BJ)": 1.17, "rev-vdW-DF2": 0.98, "RPBE": 0.82, "r²SCAN+rVV10 on a finer k-mesh": 0.96, "r²SCAN+rVV10 in VASP": 0.99}, "agreement": "The slab's 3 methods with dispersion agree on the sign, and span 0.20 eV, or 21% of r²SCAN+rVV10's value. RPBE, without dispersion, has the same sign as r²SCAN+rVV10."}, {"quantity": "reaction energy before anything leaves", "definition": "The energy of the path's end less that of the surface before the step.", "eV": null, "withheld_because": ["At the path's end what is to leave hasn't yet parted from its centre, so that state isn't the product."]}, {"quantity": "desorption energy of what leaves", "definition": "The energy of the products apart less that of the path's end. It includes the surface's relaxation afterwards, and no barrier to it was searched for.", "eV": null, "withheld_because": ["At the path's end what is to leave hasn't yet parted from its centre, so that state isn't the product."]}], "notes": ["No rate is given, since the barrier or the vibrations that were calculated don't support one.", "HSE06-D3(BJ)'s values are less sure, since the program warned of the surface before the step, the saddle, the path's end and the surface after the step (dispersion reference change, gap may close).", "VASP ended with another total moment in the path's end, so its values from there aren't repeats of the same electronic state, and are left out."], "states": {"about": "All of these are r²SCAN+rVV10's, unless a key names another method. An atom's number is its place in the cell, and a bonded neighbour is any atom within about 1.3 times the sum of the covalent radii, which at a saddle can be a mere contact. Energies count from the surface before the step, with any arriving gas far away. An imaginary wavenumber is from DFT's curvature along a direction that the optimiser's model gave, so its size is a lower limit. Stiff vibrations are the harmonic ones above 1300 cm⁻¹, of the atoms around the reacting bonds alone. Bader's charges are left out where their basins were doubtful, and on a slab with covalent bonds between like atoms, where their signs can mislead. Löwdin's are on another scale, and are too positive by the electrons that their orbitals miss, as their mean shows. Atoms' moments are Hirshfeld's. A slab's gap and edges are those of the whole thin slab at its k-points, surface states and underside included, so they aren't the material's own. Those points omit Γ, so they can overstate even the slab's gap, and serve only to compare states. Where a molecule has no bound empty level, its LUMO is a state of its box. The dipole is the whole cell's, and is positive where its positive end is on top.", "in_order": [{"state": "the surface before the step", "is": "a minimum", "energy_eV": 0.0, "lengths_Å": {"H157–Si15": 3.55, "C155–H157": 1.09, "B146–C155": 2.48, "B146–C154": 1.56}, "bonded_neighbours_Å": {"Si15": "Si16 2.32, Si31 2.33, Si27 2.33", "B146": "C147 1.56, C154 1.56, Si11 2.03", "C154": "H160 1.09, H159 1.10, C155 1.55, B146 1.56", "C155": "H156 1.09, H158 1.09, H157 1.09, C154 1.55", "H157": "C155 1.09"}, "loewdin_charges_e": {"Si15": 0.22, "B146": 0.19, "C154": -0.4, "C155": -0.42, "H157": 0.16, "mean of all atoms": 0.04}, "gap_eV": {"r²SCAN+rVV10": 0.64, "HSE06-D3(BJ)": 1.02}, "band_edges_from_the_vacuum_eV": {"r²SCAN+rVV10": {"highest_filled": -5.11, "lowest_empty": -4.47}, "HSE06-D3(BJ)": {"highest_filled": -5.29, "lowest_empty": -4.27}}, "dipole_e_Å": 0.02}, {"state": "the path's start", "is": "a minimum", "energy_eV": 0.06, "lengths_Å": {"H157–Si15": 5.17, "C155–H157": 1.09, "B146–C155": 2.47, "B146–C154": 1.56}}, {"state": "the saddle", "is": "a saddle", "energy_eV": 1.59, "lengths_Å": {"H157–Si15": 1.67, "C155–H157": 1.74, "B146–C155": 1.76, "B146–C154": 1.57}, "angles_deg": {"C155–H157–Si15": 157}, "imaginary_wavenumber_per_cm": 808, "bonded_neighbours_Å": {"Si15": "H157 1.67, Si16 2.33, Si27 2.36, Si31 2.40", "B146": "C154 1.57, C147 1.60, C155 1.76, Si11 2.03", "C154": "H160 1.08, H159 1.09, C155 1.50, B146 1.57", "C155": "H158 1.09, H156 1.09, C154 1.50, B146 1.76", "H157": "Si15 1.67"}, "loewdin_charges_e": {"Si15": -0.01, "B146": -0.06, "C154": -0.39, "C155": -0.35, "H157": 0.08, "mean of all atoms": 0.04}, "gap_eV": {"r²SCAN+rVV10": 0.56, "HSE06-D3(BJ)": 0.94}, "dipole_e_Å": -0.27}, {"state": "the path's end", "is": "a minimum", "energy_eV": 0.67, "lengths_Å": {"H157–Si15": 1.49, "C155–H157": 3.42, "B146–C155": 1.82, "B146–C154": 1.67}, "bonded_neighbours_Å": {"Si15": "H157 1.49, Si27 2.36, Si31 2.36, Si16 2.40", "B146": "C147 1.58, C154 1.67, C155 1.82, Si11 2.00", "C154": "H159 1.08, H160 1.08, C155 1.42, B146 1.67", "C155": "H156 1.08, H158 1.08, C154 1.42, B146 1.82", "H157": "Si15 1.49"}, "loewdin_charges_e": {"Si15": 0.15, "B146": 0.01, "C154": -0.32, "C155": -0.24, "H157": -0.05, "mean of all atoms": 0.04}, "moments_muB": {"cell": 0.0, "Si16": -0.59, "C155": 0.31, "B146": 0.28, "C154": 0.15}, "gap_eV": {"r²SCAN+rVV10": 0.65, "HSE06-D3(BJ)": 1.03}, "dipole_e_Å": 0.16}, {"state": "the surface after the step", "is": "a minimum", "lengths_Å": {"H157–Si15": 1.49}, "stiff_vibrations_per_cm": [1385, 2156, 2889, 3013], "bonded_neighbours_Å": {"Si15": "H157 1.49, Si31 2.36, Si27 2.38, Si16 2.39", "B146": "C147 1.54, Si11 1.89, Si27 2.09", "H157": "Si15 1.49"}, "loewdin_charges_e": {"Si15": 0.18, "B146": -0.1, "H157": -0.05, "mean of all atoms": 0.04}, "moments_muB": {"cell": 0.0, "Si16": -0.57, "Si10": 0.12}, "gap_eV": {"r²SCAN+rVV10": 0.14, "HSE06-D3(BJ)": 0.18}, "band_edges_from_the_vacuum_eV": {"r²SCAN+rVV10": {"highest_filled": -4.6, "lowest_empty": -4.46}, "HSE06-D3(BJ)": {"highest_filled": -4.49, "lowest_empty": -4.31}}, "dipole_e_Å": -0.05, "other_bonds_since_the_reactants": "Si27–B146 formed"}, {"state": "the leaving gas", "is": "a molecule of C₂H₄", "stiff_vibrations_per_cm": [1385, 1472, 1684, 3120, 3139, 3196, 3226], "bonded_neighbours_Å": {"C154": "H159 1.08, H160 1.08, C155 1.32", "C155": "H158 1.08, H156 1.08, C154 1.32"}, "loewdin_charges_e": {"C154": -0.29, "C155": -0.29, "mean of all atoms": 0.04}, "homo_lumo_gap_eV": {"r²SCAN+rVV10": 6.24, "HSE06-D3(BJ)": 7.1}}]}, "structures": {"about": "Positions in Å of the reacting groups and the atoms that hold them, with the vacuum along +z. The slab is periodic in its plane, so two bonded atoms may be printed a cell apart. The minima and saddles are r²SCAN+rVV10's.", "the path's start": "Si11 8.40 7.72 15.04; Si15 8.23 11.53 15.18; Si16 10.42 11.52 14.53; Si27 7.81 9.64 13.79; Si31 7.81 13.46 13.84; B146 7.34 7.35 16.72; C147 5.89 7.95 16.72; C154 7.97 6.58 17.91; C155 8.54 7.67 18.85; H156 9.28 8.29 18.33; H157 7.76 8.33 19.22; H158 9.03 7.22 19.71; H159 7.24 5.98 18.47; H160 8.78 5.91 17.62", "the saddle": "Si11 8.38 7.81 15.12; Si15 8.25 11.42 15.07; Si16 10.51 11.49 14.53; Si27 7.82 9.58 13.66; Si31 7.77 13.45 13.89; B146 7.55 8.43 16.87; C147 6.00 8.79 16.73; C154 8.27 8.11 18.23; C155 8.64 9.49 17.76; H156 9.66 9.64 17.43; H157 8.10 10.48 16.44; H158 8.26 10.31 18.36; H159 7.66 8.08 19.12; H160 9.09 7.39 18.24", "the path's end": "Si11 8.41 7.70 15.06; Si15 8.35 11.53 14.97; Si16 10.75 11.51 14.94; Si27 7.80 9.59 13.75; Si31 7.80 13.51 13.81; B146 7.48 7.71 16.82; C147 5.90 7.90 16.80; C154 8.26 7.20 18.21; C155 8.40 8.61 18.11; H156 9.30 9.05 17.70; H157 7.84 11.50 16.38; H158 7.70 9.28 18.59; H159 7.55 6.80 18.93; H160 9.13 6.58 18.00"}, "notes_on_the_results": {"doubts": ["B146–C154 is still whole at the path's end. No saddle was sought for its breaking, so the saddles given are those of other parts of the step.", "The program warned of the lowest product in HSE06-D3(BJ) (dispersion reference change).", "A lower electronic state turned up at the path's end, and was relaxed there. The path itself was followed in a higher one.", "This path's product lies 1.3 eV above the lowest that was found in r²SCAN+rVV10, so the rise to it is this path's alone, and the step's may be far lower."]}, "run_times": ["relaxations with the learned potential PET-MAD and D3(BJ) (160 atoms): 142 s on 8 vCPUs (AMD EPYC).", "r²SCAN+rVV10 relaxation in our DFT code, with the learned potential PET-MAD choosing the steps, 14 runs (154 to 160 atoms): 85 to 1,578 s each on 16 vCPUs (AMD EPYC, Intel Xeon).", "r²SCAN+rVV10 single point in our DFT code, with a search for lower electronic states, 17 runs (154 to 160 atoms): 167 to 1,099 s each on 16 vCPUs (AMD EPYC, Intel Xeon).", "search for the step's paths with the learned potential PET-MAD and D3(BJ) (160 atoms): 1,815 s on 16 vCPUs (Intel Xeon).", "r²SCAN+rVV10 search for saddles and their ends in our DFT code, with the learned potential PET-MAD choosing the steps (160 atoms): 2,492 s on 16 vCPUs (Intel Xeon).", "search for the lowest product with the learned potential PET-MAD and D3(BJ) (160 atoms): 418 s on 16 vCPUs (Intel Xeon).", "r²SCAN+rVV10 relaxation of a molecule in our DFT code, with the learned potential PET-MAD choosing the steps (6 atoms): 43 s on 8 vCPUs (Intel Xeon).", "r²SCAN+rVV10 single point of a molecule in our DFT code, with a search for lower electronic states, 2 runs (6 atoms): 48 to 53 s each on 8 vCPUs (AMD EPYC, Intel Xeon).", "rev-vdW-DF2 single point in our DFT code, with a search for lower electronic states, 2 runs (154 to 160 atoms): 133 to 284 s each on 16 vCPUs (Intel Xeon).", "RPBE single point in our DFT code, with a search for lower electronic states, 2 runs (154 to 160 atoms): 72 to 88 s each on 16 vCPUs (AMD EPYC, Intel Xeon).", "HSE06-D3(BJ) single point in our DFT code, with a search for lower electronic states (154 atoms): 854 s on 16 vCPUs (AMD EPYC).", "r²SCAN+rVV10 single point in our DFT code, with a search for lower electronic states, 2 runs (154 to 160 atoms): 452 to 734 s each on 32 vCPUs (AMD EPYC 9755, Intel Xeon).", "rev-vdW-DF2 single point of a molecule in our DFT code, with a search for lower electronic states (6 atoms): 28 s on 8 vCPUs (AMD EPYC).", "RPBE single point of a molecule in our DFT code, with a search for lower electronic states (6 atoms): 17 s on 8 vCPUs (AMD EPYC).", "HSE06-D3(BJ) single point of a molecule in our DFT code, with a search for lower electronic states (6 atoms): 33 s on 8 vCPUs (AMD EPYC).", "HSE06-D3(BJ) single point in our DFT code, with a search for lower electronic states (160 atoms): 23 s on one H100.", "rev-vdW-DF2 single points on 3 structures in our DFT code, with a search for lower electronic states (160 atoms): 568 s on 16 vCPUs (AMD EPYC).", "RPBE single points on 3 structures in our DFT code, with a search for lower electronic states (160 atoms): 617 s on 16 vCPUs (AMD EPYC).", "HSE06-D3(BJ) single points on 3 structures in our DFT code, with a search for lower electronic states (160 atoms): 2,875 s on 16 vCPUs (AMD EPYC).", "r²SCAN+rVV10 single points on 3 structures in our DFT code, with a search for lower electronic states (160 atoms): 4,120 s on 60 vCPUs (Intel Xeon).", "r²SCAN+rVV10 force constants by finite differences in our DFT code, 4 runs (154 to 160 atoms): 2,111 to 4,637 s each on 16 vCPUs (AMD EPYC, Intel Xeon).", "r²SCAN+rVV10 force constants by finite differences in our DFT code (6 atoms): 165 s on 8 vCPUs (AMD EPYC)."]}